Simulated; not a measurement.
{"formula": "Sc7Pt2S2", "space_group": "Imm2", "property": "plasma frequency and Fermi velocity", "method": {"name": "r²SCAN", "program": "The DFT code and BoltzTraP2 26.3.1", "known_error": "In our tests on 28 metals, its plasma frequencies missed the measured ones by 13% in the median and were mostly too high, most of all in the magnets Fe and FeSn, at 1.7 and 2.6 times the measured."}, "notes": ["BoltzTraP2 interpolated the bands from 485 irreducible k-points. The sums over the Fermi surface are at 300 K, without spin–orbit coupling. The plasma frequency is Drude's, unscreened. All electrons are taken to have one mean free path λ, which isn't calculated. Correlations that make electrons heavier are left out.", "These are the figures of the magnetic order that is given, and can change much with that order."], "caution": "The crystal's structure or ground state is in some doubt; see the notes after the results.", "structure": {"cell": {"a": 3.635, "b": 13.852, "c": 8.605}, "sites": [["Sc", "2a", 0, 0, 0], ["Sc", "4d", 0, 0.1169, 0.4002], ["Sc", "4d", 0, 0.3214, 0.6178], ["Sc", "4d", 0, 0.3688, 0.2447], ["Pt", "4d", 0, 0.2378, 0.9166], ["S", "2a", 0, 0, 0.6466], ["S", "2b", 0, 0.5, 0.7462]], "relaxed_in": "r²SCAN", "starting_structure": "a calculated one, made by putting other elements into a structure from the Materials Project or the Crystallography Open Database and relaxing it with the learned potential PET-OMat"}, "values": {"plasma_frequency_eV": 2.12, "rms_fermi_velocity_1e5_m_per_s": 2.15, "resistivity_times_mean_free_path_1e-16_ohm_m2": 24.9, "lowest_plasma_frequency_eV": 0.88, "highest_plasma_frequency_eV": 3.34, "resistivity_times_mean_free_path_along_best_axis_1e-16_ohm_m2": 10.5, "resistivity_times_mean_free_path_along_worst_axis_1e-16_ohm_m2": 125, "spin_polarisation_of_current_percent": 14}, "ground_state": {"method": "r²SCAN", "program": "dft", "energy_above_hull_meV_per_atom": 33, "magnetic_order": "ferromagnetic", "kind_of_order_is_decided_in_this_method": false}, "notes_on_the_results": {"notes": ["The plasma frequency is 3.34 eV along a, 1.27 along c and 0.88 along b, with a root mean square of 2.12.", "The resistivity times λ is 10.5 × 10⁻¹⁶ Ω m² along a, 58.0 along c and 125 along b, with a harmonic mean of 24.9.", "The mean plasma frequency is 1.60 eV for the majority spin and 1.40 eV for the minority spin, which add in squares. In these sums the two spins have 0.37 and 0.36 states per eV and atom, with root-mean-square velocities of 2.28 and 2.01 × 10⁵ m/s. With one relaxation time, the current's spin polarisation is 14%, in favour of the majority spin.", "The remaining notes are on the crystal's structure and ground state.", "The magnetic order is undecided, since the lowest states are too close to rank with confidence. DFT often gives a metal weak moments that the real one lacks, so this one's may not be real."]}, "run_times": {"this_property": ["r²SCAN single point with band energies, 5 runs (11 atoms, 432 k-points, spin-polarised): from 49 s (bands at 76 k-points) to 2.0 min (bands at 485 k-points) on 16 vCPUs (AMD EPYC), summing to 7.9 min.", "BoltzTraP2, band interpolation and Boltzmann transport, 3 runs (11 atoms, 15 bands): from 4 s (181 irreducible k-points) to 7 s (485 irreducible k-points) on 4 vCPUs (AMD EPYC), summing to 16 s.", "Together these used 2.1 vCPU-hours."]}}